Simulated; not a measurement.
{"formula": "WSeS", "space_group": "P-6m2", "property": "lattice thermal conductivity", "of": {"temperature_K": 300}, "method": {"name": "the phonons' Boltzmann equation with three-phonon, four-phonon and isotope scattering, and wave-like tunnelling between branches, on forces from r²SCAN+rVV10", "program": "The DFT code, phono3py 4.13 and FourPhonon 1.3, with our own scripts for the force constants", "known_error": "In our test of r²SCAN+rVV10 near 300 K on 14 crystals of layers or chains, and none of molecules, it was typically a factor of 1.4 from the measured value, and mostly too high."}, "notes": ["Se and S are ordered here on sites with like surroundings, over which a real sample may mix them at random. The conductivity is the ordered model's. Scattering by disorder is left out, so the disordered alloy's may be several times lower, above all where it mixes unlike masses.", "The conductivity is a mean over directions, for the perfect lattice as it is at 0 K, whether or not that survives to this temperature.", "The force constants were fitted to the forces in 124 randomly displaced supercells, with Born charges found by perturbation theory with r²SCAN.", "Across weak bonds the value is the least sure: in three layered crystals, other random supercells moved it by 11 to 24%, and the ratio of the best direction to the worst by up to 37%.", "The strongest bonds set the cubic forces' share, which says little of a loosely held atom.", "The carriers' medians are weighted by the heat that each mode carries, and that of the free path needn't be the product of the other two. These medians follow whichever modes still carry the heat, so more scattering can raise them.", "The carriers' speed along a direction is only its part that way, and the figures that name no direction are of the mean.", "Branches are counted from the lowest at each wavevector.", "The phonons' mesh has 2,205 wavevectors, and a listed mode's share of the heat is that of all its equivalent wavevectors together. The modes nearest Γ also stand for the longer waves that the mesh misses, so their shares, and those of the lowest frequencies, depend on the mesh.", "The grains' walls are taken to scatter every phonon.", "Wavevectors q are in the reciprocal axes of the conventional cell.", "The values leave out spin–orbit coupling.", "The remaining notes are on the crystal's structure and ground state.", "With spin–orbit coupling a gap in r²SCAN+rVV10 is usually too narrow, so it needn't be nearer the real one than the gap without."], "caution": "The crystal's structure or ground state is in some doubt; see the notes after the results.", "structure": {"cell": {"a": 3.232, "c": 12.826}, "sites": [["W", "1a", 0, 0, 0], ["W", "1d", "1/3", "2/3", 0.5], ["Se", "2g", 0, 0, 0.3682], ["S", "2h", "1/3", "2/3", 0.1203]], "relaxed_in": "r²SCAN+rVV10", "starting_structure": "a calculated one from the Alexandria database"}, "values": {"conductivity_W_per_m_K": 72, "conductivity_by_axis_W_per_m_K": {"a": 110, "b": 110, "c": 1.3}, "isotopically_pure_conductivity_W_per_m_K": 89, "conductivity_in_100_nm_grains_W_per_m_K": 22, "lattice_thermal_diffusivity_mm2_per_s": 38, "isochoric_heat_capacity_MJ_per_m3_K": 1.9, "heat_carriers": {"median_free_path_nm": 280, "median_speed_km_per_s": 2.7, "median_lifetime_ps": 65, "percent_of_heat_capacity_that_carries_half_the_heat": 4.8}, "heat_carriers_along_the_best_direction": {"median_speed_km_per_s": 2.3, "median_lifetime_ps": 65, "percent_of_heat_capacity_that_carries_half_the_heat": 3.1}, "heat_carriers_along_the_worst_direction": {"median_speed_km_per_s": 1.3, "median_lifetime_ps": 85, "percent_of_heat_capacity_that_carries_half_the_heat": 0.06}, "frequency_below_which_heat_is_carried_cm-1": {"50%": 92, "90%": 133}, "percent_of_heat_by_frequency_cm-1": {"0 to 40": 10, "40 to 60": 13, "60 to 80": 15, "80 to 100": 19, "100 to 120": 20, "120 to 140": 15, "140 to 160": 5, "over 160": 3}, "percent_of_heat_by_branch": {"1": 11, "2": 13, "3": 14, "4": 21, "5": 14, "6": 27, "7 to 18": 2}, "modes_that_carry_the_most_heat": [{"branch": 6, "at": "q = (2/21, 1/21, 2/5)", "equivalent_wavevectors": 24, "frequency_cm-1": 80, "speed_km_per_s": 4.5, "lifetime_ps": 81, "percent_of_heat": 1.5}, {"branch": 6, "at": "q = (2/21, 1/21, 1/5)", "equivalent_wavevectors": 24, "frequency_cm-1": 80, "speed_km_per_s": 4.5, "lifetime_ps": 77, "percent_of_heat": 1.5}, {"branch": 6, "at": "q = (1/7, 1/21, 2/5)", "equivalent_wavevectors": 24, "frequency_cm-1": 103, "speed_km_per_s": 4.0, "lifetime_ps": 86, "percent_of_heat": 1.1}, {"branch": 6, "at": "q = (1/7, 1/21, 1/5)", "equivalent_wavevectors": 24, "frequency_cm-1": 103, "speed_km_per_s": 4.0, "lifetime_ps": 84, "percent_of_heat": 1.1}, {"branch": 3, "at": "q = (1/21, 0, 0)", "equivalent_wavevectors": 6, "frequency_cm-1": 29, "speed_km_per_s": 5.0, "lifetime_ps": 170, "percent_of_heat": 1.1}, {"branch": 5, "at": "q = (2/21, 1/21, 1/5)", "equivalent_wavevectors": 24, "frequency_cm-1": 72, "speed_km_per_s": 4.0, "lifetime_ps": 64, "percent_of_heat": 0.9}, {"branch": 4, "at": "q = (1/21, 0, 1/5)", "equivalent_wavevectors": 12, "frequency_cm-1": 30, "speed_km_per_s": 4.7, "lifetime_ps": 83, "percent_of_heat": 0.9}, {"branch": 6, "at": "q = (1/7, 0, 2/5)", "equivalent_wavevectors": 12, "frequency_cm-1": 89, "speed_km_per_s": 4.4, "lifetime_ps": 110, "percent_of_heat": 0.8}], "heat_capacity_weighted_anharmonic_linewidth_percent_of_frequency": 0.18, "cubic_forces_at_classical_thermal_displacements_percent_of_harmonic": 12, "four_phonon_percent_of_heat_carrying_phonons_scattering": 5, "tunnelling_percent_of_conductivity": 0}, "ground_state": {"method": "r²SCAN+rVV10", "program": "dft", "energy_above_hull_meV_per_atom": 13, "magnetic_order": "none"}, "notes_on_the_results": {"notes": ["The conductivity would be 10% higher without four-phonon scattering, and 32% lower in the relaxation-time approximation.", "A separate calculation of its harmonic spectrum, by frozen waves, found no imaginary mode at its own wavevectors.", "The remaining notes are on the crystal's structure and ground state.", "The crystal's relaxation began in space group P3m1 with 6 atoms in the primitive cell, and ended within 0.03 Å of the higher symmetry of space group P-6m2.", "At its size, the gap in r²SCAN+rVV10 is typically 20 to 40% too narrow, by our tests, and can be under half the real one."]}, "run_times": {"this_property": ["Drawing of randomly displaced supercells: 1 s on 4 vCPUs (AMD EPYC).", "r²SCAN+rVV10 single point, 94 runs: from 7 s (24 atoms, 18 k-points) to 17 s (30 atoms, 20 k-points) on 16 vCPUs (AMD EPYC), summing to 17 min.", "r²SCAN+rVV10 single point, 34 runs: from 7 s (18 atoms, 20 k-points) to 21 s (24 atoms, 15 k-points) on 4 vCPUs, summing to 6.9 min.", "r²SCAN DFPT permittivity and Born charges with their ground state (6 atoms, 300 k-points, 300-point k-mesh for the density and further k-points of its own for the field's response): 14 s on 16 vCPUs (AMD EPYC).", "phono3py and FourPhonon, phonon Boltzmann transport with three-phonon scattering and randomly sampled four-phonon processes, after a fit of force constants to given forces (6 atoms, 2,205 three-phonon q-points): 4.4 min on 16 vCPUs (Intel Xeon).", "Together these used 6.3 vCPU-hours."]}}